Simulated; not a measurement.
{"formula": "Na2SrV2O7", "space_group": "R32", "property": "orbital make-up of the electronic states", "method": {"name": "r²SCAN, with Löwdin's projections of the states", "program": "our DFT code", "known_error": "In our tests on 61 crystals, our DFT code and VASP agreed within 0.05 eV on a centre and 1 point on a share nine times in ten, but another choice of orbitals often changes a share by 10 to 60% of itself, and typically moves a centre by 0.1 eV, or by 0.3 for an early metal's d and 0.7 for a metal's p."}, "notes": ["Our DFT code projects the states on free atoms' orbitals, made orthogonal by Löwdin's method, and our own script averages over energy, so counts and shares are approximate.", "A shell's centre is the mean energy of the middle 80% of its filled states, over all its element's atoms, and its marks are the means around their 10% and 90% points. Its count includes its share of the bonds, so a formally empty shell has one too.", "What a shell has below the lowest energy that is counted, as in the 2s bands of N, O and F, is left out, so its count can be short.", "Energies are from the valence-band top, and states are counted down to −12 eV. A shell may have gaps between its marks, so its centre is a mean and needn't be a level. Weight in a distant band can pull a mark far out, and the centre too.", "The shares of the highest filled and the lowest empty state are means over any states that are degenerate with them. Those within 0.3 eV can differ, since a flatter band nearby can outweigh that state.", "The rest of the states lies in shells that aren't named, such as most elements' outer s, or in no orbital, as between the atoms. Most metals' empty p shells aren't projected on, so their neighbours' counts and shares take in part of that weight.", "The empty d shell of Sr is projected on for the shares, and not for the counts.", "The d shell of Sr is wide enough to take in part of the neighbours' states, so its weight in the filled states can be too high.", "The remaining notes are on the crystal's structure and ground state.", "In a chromate or an alkali metal's vanadate, the gap in r²SCAN can be too wide, as four were by 15 to 23% in our tests."], "values": {"filled_shells": {"V 3d": {"electrons_per_atom": 3.0, "centre_eV": -2.65, "lower_mark_eV": -3.5, "upper_mark_eV": -1.9}, "O 2p": {"electrons_per_atom": 4.9, "centre_eV": -1.58, "lower_mark_eV": -3.0, "upper_mark_eV": -0.2}}, "shares_within_0.3_eV_of_the_valence_band_top_percent": {"O 2p": 97, "Sr 4d": 1, "V 3d": 1, "the rest": 1}, "shares_within_0.3_eV_of_the_conduction_band_bottom_percent": {"V 3d": 70, "O 2p": 25, "Sr 4d": 2, "the rest": 3}, "shares_of_the_highest_filled_state_percent": {"O 2p": 98, "the rest": 1}, "shares_of_the_lowest_empty_state_percent": {"V 3d": 71, "O 2p": 22, "Sr 4d": 4, "the rest": 2}}, "structure": {"cell": {"a": 5.752, "c": 23.13}, "sites": [["Na", "6c", 0, 0, 0.248], ["Sr", "3a", 0, 0, 0], ["V", "6c", 0, 0, 0.4228], ["O", "3b", 0, 0, 0.5], ["O", "18f", 0.0249, 0.2894, 0.6006]], "relaxed_in": "r²SCAN", "starting_structure": "a calculated one from the Alexandria database"}, "ground_state": {"method": "r²SCAN", "program": "our DFT code", "energy_above_hull_meV_per_atom": 71, "magnetic_order": "none"}, "run_times": {"this_property": ["Our DFT code, r²SCAN single point with density of states, 2 runs (12 atoms, 5×5×5 k-mesh, 12×12×12 k-mesh for the density of states): 34 to 44 s each on 16 vCPUs (Intel Xeon).", "Of these, the runs added for the analysis of the shells (methods run: r²SCAN) used 12 vCPU-minutes.", "Of these, the runs added for the analysis of the band edges (methods run: r²SCAN) used 9.1 vCPU-minutes.", "A calculation may also rest on runs that weren't added for it."]}}